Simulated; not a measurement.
{"formula": "AuSn", "space_group": "Fm-3m", "property": "phonon-limited electrical resistivity", "method": {"name": "An attempt at harmonic phonons and their coupling to the electrons by linear response in r²SCAN, without spin–orbit coupling, and then at the Boltzmann equation, whose result our own script scales to the converged plasma energy", "program": "dft", "known_error": "In our tests, several metals that have been made had an imaginary phonon in PBEsol, and of the 48 that didn't, three had one in r²SCAN."}, "notes": ["The DFT code relaxed the crystal again in r²SCAN, where its volume is the same. Linear response gave its harmonic phonons and their coupling to the electrons, on a mesh that stands for a supercell 28 Å wide. The electrons' smearing of 0.4 eV, with which the phonons were calculated, can hide a weak charge-density wave. For the sums over the Fermi surface, the phonons and their coupling were interpolated onto a much denser mesh.", "Spin–orbit coupling is left out, which may matter with Au."], "caution": "Some of these results are doubtful; see the notes after them.", "structure": {"cell": {"a": 5.692}, "sites": [["Au", "4a", 0, 0, 0], ["Sn", "4b", 0.5, 0.5, 0.5]], "relaxed_in": "r²SCAN", "starting_structure": "a calculated one from the Open Quantum Materials Database"}, "values": {"resistivity_300K_microohm_cm": null}, "ground_state": {"method": "r²SCAN", "program": "dft", "energy_above_hull_meV_per_atom": 43, "magnetic_order": "none"}, "notes_on_the_results": {"notes": ["No value is given. Its phonons are all real on one set of meshes, but weren't settled on earlier ones, and no wider mesh has confirmed them. There were 5 runs, in which the phonons' mesh, the k-points and the Fermi surface's mesh stood for supercells of the following widths. At 12, 36 and 97 Å, the softest phonons depended much on their interpolation, and λ was 0.93. At 16, 32 and 113 Å, some phonons came out imaginary between the calculated wavevectors, and λ was 0.83. At 20, 40 and 113 Å, some phonons came out imaginary between the calculated wavevectors, and λ was 0.82. At 24, 48 and 113 Å, some phonons came out imaginary between the calculated wavevectors. At 28, 56 and 113 Å, the softest phonons depended much on their interpolation, and λ was 0.94. No larger mesh was tried, by our limits on a calculation's memory and time.", "The run's numbers follow all the same. They may be far off.", "By the Boltzmann equation, phonons give a perfect crystal 9.84 μΩ cm at 300 K.", "Carriers, in r²SCAN: a plasma energy of 10.28 eV, 0.44 states per eV per atom at the Fermi level, and a root mean square speed of 1.46 × 10⁶ m/s.", "Scattering: λ = 0.94, and λ_tr = 0.90 with each collision counted by how much it turns the current. Half of λ_tr comes from phonons under 5.6 meV. The lifetime, by Drude's formula, is 4.71 fs.", "In μΩ cm, the resistivity is 1207 λ_tr over the square of the plasma energy in eV, times 0.99 for how fully 300 K excites the phonons, and times 0.96 for the rest: the current favours the states that scatter least, and the bands change within kT of the Fermi level. With only the temperature and the phonons' excitation changed, as in Ziman's formula, it rises by 0.339% per K at 300 K, and falls to 2.28 μΩ cm at 77 K, where that formula errs high. Half of the resistivity at 77 K comes from phonons under 5.3 meV.", "The mean free path, weighted by the current, is 7.88 nm. A square wire 8 nm wide along an edge of the cubic cell would have 15.5 μΩ cm, if its walls scatter every electron diffusely. Wires in other directions may differ: in our two tests on cubic metals, they gave up to 7% more in NiAl, and about twice as much in ReO₃.", "By Drude's formula, the resistivity is scaled from the plasma energy on the Fermi surface's mesh to the converged one. The mean free path isn't scaled, and its change with the mesh isn't given. With an eighth of the points on the mesh for the Fermi surface, the resistivity comes out within 1%, and the wire's differs by under 1%. The full mesh's density of states is within 3% of the converged one. These numbers are from the run at 28, 56 and 113 Å. Plainly interpolated, some phonons would be imaginary, and only their correction on a finer mesh of k-points makes them real, so λ is rougher than usual.", "The remaining notes are on the crystal's structure and ground state.", "The crystal lies 43 meV per atom above another structure of this formula, a measured one (COD 1510301) in space group P6_3/mmc."]}, "run_times": {"this_property": ["r²SCAN single point (2 atoms, 6×6×6 k-mesh): 4 s on 4 vCPUs (Intel Xeon).", "r²SCAN relaxation, 2 runs (2 atoms, 2 steps): 7 s (2,000 k-points) and 9 s (17×17×17 k-mesh) on 4 vCPUs (Intel Xeon).", "r²SCAN DFPT electron–phonon coupling with its ground state, Boltzmann resistivity and Eliashberg equations, 3 runs (2 atoms): from 82 s (10×10×10 k-mesh, 5×5×5 q-mesh, 28×28×28 fine k- and q-mesh) to 3.5 min (9×9×9 k-mesh, 3×3×3 q-mesh, 24×24×24 fine k- and q-mesh) on 16 vCPUs, summing to 7.0 min.", "r²SCAN DFPT electron–phonon coupling with its ground state, Boltzmann resistivity and Eliashberg equations (2 atoms, 14×14×14 k-mesh, 7×7×7 q-mesh, 28×28×28 fine k- and q-mesh): 4.2 min on 60 vCPUs (AMD EPYC).", "r²SCAN DFPT electron–phonon coupling with its ground state, Boltzmann resistivity and Eliashberg equations, completed despite an imaginary phonon (2 atoms, 12×12×12 k-mesh, 6×6×6 q-mesh, 28×28×28 fine k- and q-mesh): 2.8 min on 60 vCPUs (AMD EPYC).", "Together these used 8.9 vCPU-hours."]}}